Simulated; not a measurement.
{"formula": "Sc2GeTe", "space_group": "R-3m", "property": "relaxed structure and formation energy", "method": {"name": "r²SCAN", "program": "dft", "known_error": "On compounds other than oxides and halides in our tests, it missed measured formation enthalpies by 0.06 eV per atom and volumes by 1.6% on average. Its competing phases and elements may have used any of our builds. Put on one zero, their energies agreed within 0.13 meV per atom in nine of ten, but about one magnetic run in fifty ended in another state."}, "notes": ["A learned potential took the relaxation's first steps, and DFT finished it. No distortion of lower symmetry was looked for, except any that an order of spins or orbitals brings, so the crystal may be unstable against one.", "The values with spin–orbit coupling rest on a further run, with no atom moved. All the others leave it out.", "The hull is built from a list of measured and predicted phases of these elements, in the same method. Most of those were relaxed by a learned potential and then loosely by DFT, which in a few left the potential's cell as it was.", "In our tests the cohesive energies of 22 transition metals missed by 0.4 eV per atom on average, and a compound carries its elements' errors in proportion.", "The states at the Fermi level are averaged over about 0.1 eV.", "The formation energy is relative to hcp Sc (ferromagnetic in r²SCAN, unlike the real metal; the moments lower that metal by about 40 meV per Sc atom), diamond Ge and trigonal Te."], "caution": "Some of these results are doubtful; see the notes after them.", "structure": {"cell": {"a": 4.013, "c": 20.126}, "sites": [["Sc", "6c", 0, 0, 0.2612], ["Ge", "3a", 0, 0, 0], ["Te", "3b", 0, 0, 0.5]], "relaxed_in": "r²SCAN", "before_relaxation": {"source": "a calculated one from the Alexandria database", "space_group": "R-3m", "cell": {"a": 4.014, "c": 20.148}, "sites": [["Sc", "6c", 0, 0, 0.2607], ["Ge", "3a", 0, 0, 0], ["Te", "3b", 0, 0, 0.5]]}}, "values": {"formation_energy_eV_per_atom": -1.184, "energy_above_hull_meV_per_atom": 20, "cohesive_energy_eV_per_atom": 4.73, "band_gap_eV": 0.0, "states_at_fermi_level_per_eV_per_atom": 0.13, "unenhanced_sommerfeld_coefficient_mJ_per_K2_per_mol_of_atoms": 0.31, "density_g_per_cm3": 5.15, "volume_Å3_per_atom": 23.39, "magnetic_order": "none", "formation_energy_with_spin_orbit_eV_per_atom": -1.18, "band_gap_with_spin_orbit_eV": 0.0, "states_at_fermi_level_with_spin_orbit_per_eV_per_atom": 0.13, "dimensions_of_bonding": 3, "is_polar": false, "nearest_neighbours_Å": {"Sc–Ge": 2.73, "Sc–Te": 3.0}, "neighbours": {"Sc": "3 Ge at 2.73 Å and 3 Te at 3.00 Å", "Ge": "6 Sc at 2.73 Å [octahedron, angles 86 to 94°]", "Te": "6 Sc at 3.00 Å [TeSc₆ octahedron, angles 84 to 96°]"}, "shortest_distances_of_other_pairs_Å": {"Sc–Sc": 3.72}, "lowest_mixture_of_other_formulas": [{"formula": "Sc3GeTe2", "space_group": "Fddd", "share_of_atoms": 0.75, "formation_energy_eV_per_atom": -1.263, "structure_is_from": "Alexandria"}, {"formula": "ScGe", "space_group": "Cmcm", "share_of_atoms": 0.25, "formation_energy_eV_per_atom": -0.895, "structure_is_from": "the Materials Project"}], "energy_above_that_mixture_meV_per_atom": -13}, "notes_on_the_results": {"notes": ["Through its 3 Te, Sc shares edges with 3 Sc, and corners with 9 Sc (Sc–Te–Sc 84 to 180°). That count leaves out Ge.", "The crystal lies 20 meV per atom above another structure of this formula, one built by analogy with a form of Sc₂CTe, in space group P6_3/mmc. That structure has a formation energy of −1.204 eV per atom and 23.4 Å³ per atom, and is listed with 8 atoms in its primitive cell. On its own mesh of k-points, that structure's gap is zero in r²SCAN.", "The relaxed crystal is itself among the listed phases, one from Alexandria.", "No lower state came from starting with parallel spins.", "Its electrons could fill whole bands, but these overlap the next by at least 0.96 eV."]}, "run_times": {"relaxation_and_ground_state": ["The learned potential PET-MAD, first guess at the structure, which DFT may not use (4 atoms): 11 s on 4 vCPUs (Intel Xeon).", "r²SCAN single point, 4 runs (4 atoms): from 4 s (108 k-points, spin-polarised) to 9 s (392 k-points, spin-polarised, light settings) on 4 vCPUs, summing to 23 s.", "r²SCAN relaxation, 2 runs (4 atoms): 6 s (500 k-points, 4 steps) and 27 s (2,704 k-points, 5 steps) on 4 vCPUs.", "r²SCAN single point with band energies (4 atoms, 500 k-points, bands at 213 k-points): 11 s on 4 vCPUs (Intel Xeon 6975P-C).", "r²SCAN single point with density of states (4 atoms, 1,372 k-points): 9 s on 4 vCPUs (AMD EPYC 9R45).", "r²SCAN+SOC single point with density of states (4 atoms, 1,372 k-points): 37 s on 4 vCPUs (Intel Xeon 6975P-C).", "Together these used 8.3 vCPU-minutes."]}}